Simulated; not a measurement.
{"material": "amorphous SiO₂/largely crystalline HfO₂ with an oxide layer of 75% Sc and 25% Sm", "family": "dipole layers between amorphous silica and largely crystalline hafnia", "design": {"dopant": "Sm", "codopant": "Sc", "share": 75}, "added_cations_1e14_per_cm2": {"Sc": 5.44, "Sm": 1.81}, "method": "Learned potentials made this structure. NEP89 quenched the two films, and PET-MAD relaxed them, and then, with every mass set to 25 u, melted the middle of the stack at 5000 K, held it at 3200 K for 4.5 ps, cooled it to 1400 K in 9 ps and then to 100 K, and relaxed it. r²SCAN in our DFT code at 500 eV (PAW, Γ point, dipole correction) then relaxed it for up to 12 steps, towards 0.12 eV/Å. Atoms tagged 0 stayed where the potentials put them, and those tagged 2 moved as one body. The undoped stacks' and crystalline oxides' values were calculated beforehand in our DFT code, with the same PAW files. A threshold shift is the vacuum step of a blank, which is the same stack with a layer of HfO₂, less this stack's. The learned potential is poor for open 4f shells, so it melted Y in place of Sm, and only the DFT relaxation tells the two apart. There Sm is trivalent, with its 4f electrons held in the core, so their levels are left out of the gap.", "check_against_measurements": "This method missed its check: for six elements, differences between mean shifts were 0.32 V off, where 0.25 was allowed and predicting no change gives 0.44. That supports a large change's direction, and not its size. The other quantities are unchecked. Measured with Sc alone, in other stacks: −0.05 V for a whole film of its oxide, with fixed charge taken out (Adachi et al., ECS Transactions 11(4), 157, 2007). No measured shift was compared for Sm.", "limits": "There is no silicon channel, gate metal or fixed charge, and the layer was put at the interface by hand. The potentials have no explicit long-range electrostatics. PET-MAD's energies favour large dipoles more than r²SCAN's do, so it probably exaggerates differences between layers. The slab's free faces can set its gap. The melt's height is fixed by an assumed volume for each oxide, which the added thickness mostly repeats.", "note": "This is one small glass. Its step scatters from glass to glass by 0.6 to 1.2 V, depending on the layer, so only the mean of many is a prediction. A state's shares are as our DFT code divides it among the atoms, and another division would give other shares.", "caution": "Some of these results are doubtful; see the notes after them.", "zero_of_the_shifts": "The blank only adds HfO₂ to HfO₂, which should shift nothing, yet its vacuum step lies 0.26 ± 0.05 V from that of the stack with no layer, for an unknown cause. So the zero of these shifts is unsure by about that much, and those from the blank were mostly more negative than the measured ones. This layer's mean shift is negative from the blank and positive from the stack with no layer, so the calculation doesn't show which way it moves a threshold.", "threshold_shift_of_all_cells_V": {"mean": -0.193, "standard_error": 0.064, "cells": 128, "mean_from_the_stack_with_no_layer": 0.072}, "r2SCAN": {"vacuum_step_hafnia_less_silica_eV": -0.856, "slab_gap_eV": 4.414, "highest_filled_state_shares": {"O": 0.96, "Si": 0.0, "Hf": 0.04, "Sm": 0.0, "Sc": 0.0}, "lowest_empty_state_shares": {"O": 0.41, "Si": 0.01, "Hf": 0.4, "Sm": 0.01, "Sc": 0.17}, "threshold_shift_V": -0.669, "largest_force_left_eV_per_angstrom": 0.216, "dopants": {"Sc": {"effective_coordination_number": 4.47, "oxygen_bond_angstrom": 2.038, "share_of_its_oxygens_on_Si": 0.27, "share_of_its_oxygens_on_Hf": 0.68}, "Sm": {"effective_coordination_number": 5.68, "oxygen_bond_angstrom": 2.357, "share_of_its_oxygens_on_Si": 0.38, "share_of_its_oxygens_on_Hf": 0.46}}, "Si_O_Si_bridges": 44, "oxygens_on_one_Si": 8, "O_O_bonds": 0}, "structure_from_the_learned_potentials": {"cell_angstrom": [10.5, 10.5, 29.0], "elements": "O Si Si O O O Si O O O O Si O Si Si O Si Si O O O Si Si O O O O O O O O O Si O O O Si Si O O O Si O O O O Si O Si O Si O O O O Si O O Si Si O O Si Si O O Si O Si O O O Hf O O Hf O O Hf O O O Hf Hf Hf O O Hf O O Hf O O Hf O O O Hf O O O O O O Hf Hf O O O O O O O O O O O Hf Hf O O O O O O Hf Hf O O Hf O O Hf Hf Hf O O O O Hf O Hf Hf Hf O Sm O O O O O Sc O Sm Sc Sc O Sc O Sc Sc O O O", "tags": "11011110011110101111101110110111100101000000001100000110011111001001000012212211222112212211122211111112211121121222122111212212221122222111122111111111111111111111", "positions_angstrom": [[1.435, 2.529, 9.731], [1.504, 7.782, 9.351], [0.545, 3.571, 8.918], [8.614, 2.47, 14.303], [10.39, 4.519, 10.058], [7.084, 2.518, 12.125], [3.92, 1.376, 11.61], [4.433, 6.752, 5.331], [5.133, 9.379, 5.827], [8.603, 9.403, 10.807], [4.854, 5.512, 9.566], [9.932, 6.025, 10.39], [8.054, 0.19, 13.179], [8.955, 9.348, 6.967], [5.193, 9.276, 11.883], [5.259, 4.156, 5.387], [10.436, 7.222, 13.261], [8.159, 9.296, 12.364], [1.398, 7.998, 13.278], [4.848, 1.54, 10.257], [8.412, 4.78, 12.395], [8.358, 6.497, 8.221], [2.518, 7.652, 12.099], [5.909, 5.009, 12.419], [3.634, 2.699, 12.517], [4.256, 7.725, 7.768], [8.438, 6.34, 9.868], [0.074, 7.088, 9.34], [6.817, 6.023, 8.145], [4.716, 0.211, 12.466], [9.119, 8.261, 13.175], [6.604, 8.632, 12.532], [5.846, 0.455, 9.534], [9.848, 2.943, 7.944], [9.446, 10.3, 8.181], [2.421, 0.772, 11.253], [4.066, 5.213, 5.765], [1.025, 1.61, 11.021], [5.896, 3.523, 7.797], [5.955, 1.586, 5.872], [10.474, 4.151, 5.654], [6.244, 3.152, 6.251], [1.408, 8.662, 8.004], [2.59, 8.597, 5.764], [10.284, 9.016, 6.042], [8.441, 7.936, 7.541], [7.083, 4.104, 11.728], [10.157, 0.877, 10.497], [6.064, 0.06, 6.485], [7.864, 3.404, 6.065], [1.165, 8.214, 6.471], [2.559, 4.74, 5.317], [1.379, 4.453, 7.82], [7.447, 0.825, 9.596], [0.747, 2.338, 12.454], [1.242, 4.994, 6.269], [0.971, 6.608, 6.3], [2.495, 6.523, 9.283], [7.431, 1.728, 13.519], [8.931, 0.128, 9.727], [5.557, 9.532, 10.324], [6.949, 4.092, 10.106], [9.262, 3.897, 6.729], [3.867, 6.323, 8.558], [2.79, 6.077, 12.072], [5.434, 0.229, 7.985], [4.122, 8.143, 6.17], [1.914, 8.436, 10.768], [6.134, 4.733, 8.858], [9.126, 5.378, 7.371], [7.634, 10.082, 6.328], [3.843, 5.244, 7.364], [1.886, 10.142, 19.563], [5.585, 7.721, 21.866], [5.584, 10.444, 21.673], [3.516, 2.324, 18.426], [9.085, 7.72, 21.865], [7.337, 5.235, 23.627], [7.278, 7.729, 18.448], [6.626, 3.731, 18.448], [9.087, 10.444, 21.673], [0.334, 2.794, 23.677], [9.085, 3.942, 23.254], [0.275, 2.328, 17.53], [7.421, 1.889, 18.008], [3.834, 5.235, 23.628], [9.083, 2.47, 21.865], [1.934, 2.436, 14.086], [3.834, 8.043, 23.68], [7.334, 2.793, 23.683], [9.132, 10.267, 19.629], [0.338, 1.08, 20.0], [7.119, 6.456, 20.025], [9.086, 9.191, 23.256], [0.335, 8.043, 23.679], [0.336, 10.486, 23.63], [7.312, 9.191, 19.879], [7.803, 4.973, 17.192], [3.951, 6.403, 19.951], [6.067, 6.099, 17.708], [5.324, 1.147, 18.118], [8.938, 8.906, 17.932], [0.198, 8.997, 19.867], [0.334, 5.236, 23.628], [2.085, 3.941, 23.254], [5.595, 5.176, 19.565], [3.988, 3.869, 19.557], [4.778, 5.809, 14.708], [7.335, 10.484, 23.63], [3.675, 1.068, 20.039], [1.966, 0.904, 17.791], [9.086, 5.195, 21.67], [2.783, 0.875, 14.893], [2.086, 10.444, 21.673], [5.585, 5.195, 21.671], [5.585, 2.47, 21.867], [4.107, 2.951, 16.622], [5.585, 3.942, 23.254], [7.334, 6.606, 22.154], [5.634, 8.78, 18.05], [10.481, 9.749, 15.585], [0.686, 6.304, 19.772], [2.085, 2.469, 21.865], [7.475, 8.13, 15.63], [3.835, 2.794, 23.68], [3.834, 1.355, 22.156], [8.591, 9.676, 16.061], [7.335, 8.043, 23.681], [2.084, 5.195, 21.671], [2.085, 9.191, 23.255], [3.748, 9.23, 16.22], [3.666, 9.121, 19.547], [0.334, 6.605, 22.153], [5.586, 9.191, 23.256], [0.333, 1.355, 22.154], [2.084, 7.721, 21.863], [3.835, 10.485, 23.631], [2.877, 5.989, 17.558], [2.654, 4.235, 14.462], [2.314, 5.236, 19.43], [7.194, 0.57, 16.479], [7.334, 1.355, 22.156], [3.834, 6.606, 22.153], [5.418, 10.152, 19.571], [0.643, 2.677, 15.648], [4.922, 0.699, 15.798], [6.066, 1.601, 14.331], [8.908, 6.409, 17.853], [1.717, 8.693, 17.844], [9.313, 0.901, 17.892], [7.437, 1.207, 19.871], [9.286, 4.296, 14.086], [1.651, 3.492, 18.471], [6.696, 6.612, 14.133], [1.879, 9.96, 16.099], [0.099, 7.591, 18.413], [8.975, 3.344, 17.496], [3.971, 4.814, 12.939], [10.428, 6.472, 11.824], [3.689, 4.852, 16.04], [3.728, 7.994, 17.792], [10.194, 6.133, 14.393], [4.033, 8.257, 12.317], [7.738, 5.034, 15.244]]}, "structure_after_r2SCAN": {"cell_angstrom": [10.5, 10.5, 29.0], "elements": "O Si Si O O O Si O O O O Si O Si Si O Si Si O O O Si Si O O O O O O O O O Si O O O Si Si O O O Si O O O O Si O Si O Si O O O O Si O O Si Si O O Si Si O O Si O Si O O O Hf O O Hf O O Hf O O O Hf Hf Hf O O Hf O O Hf O O Hf O O O Hf O O O O O O Hf Hf O O O O O O O O O O O Hf Hf O O O O O O Hf Hf O O Hf O O Hf Hf Hf O O O O Hf O Hf Hf Hf O Sm O O O O O Sc O Sm Sc Sc O Sc O Sc Sc O O O", "tags": "11011110011110101111101110110111100101000000001100000110011111001001000012212211222112212211122211111112211121121222122111212212221122222111122111111111111111111111", "positions_angstrom": [[1.452, 2.52, 9.7], [1.467, 7.766, 9.332], [0.545, 3.571, 8.918], [8.846, 2.26, 14.021], [10.384, 4.494, 10.075], [7.208, 2.349, 11.936], [3.938, 1.314, 11.583], [4.433, 6.752, 5.331], [5.133, 9.379, 5.827], [8.631, 9.368, 10.765], [4.854, 5.498, 9.571], [9.912, 6.003, 10.374], [7.87, 0.039, 13.159], [8.955, 9.348, 6.967], [5.162, 9.204, 11.799], [5.259, 4.156, 5.387], [10.385, 7.204, 13.25], [8.078, 9.207, 12.269], [1.359, 7.999, 13.291], [4.877, 1.512, 10.258], [8.429, 4.697, 12.276], [8.358, 6.497, 8.221], [2.434, 7.655, 12.045], [5.886, 4.748, 12.166], [3.704, 2.619, 12.482], [4.256, 7.725, 7.768], [8.424, 6.363, 9.876], [0.075, 7.001, 9.271], [6.817, 6.023, 8.145], [4.792, 0.158, 12.473], [8.98, 8.16, 13.142], [6.551, 8.504, 12.381], [5.86, 0.441, 9.516], [9.848, 2.943, 7.944], [9.446, 10.3, 8.181], [2.449, 0.729, 11.189], [4.066, 5.213, 5.765], [1.06, 1.606, 10.998], [5.896, 3.523, 7.797], [5.955, 1.586, 5.872], [10.474, 4.151, 5.654], [6.244, 3.152, 6.251], [1.408, 8.662, 8.004], [2.59, 8.597, 5.764], [10.284, 9.016, 6.042], [8.441, 7.936, 7.541], [7.152, 3.938, 11.577], [10.166, 0.878, 10.506], [6.064, 0.06, 6.485], [7.864, 3.404, 6.065], [1.165, 8.214, 6.471], [2.559, 4.74, 5.317], [1.379, 4.453, 7.82], [7.457, 0.788, 9.588], [0.828, 2.398, 12.396], [1.242, 4.994, 6.269], [0.971, 6.608, 6.3], [2.51, 6.551, 9.29], [7.492, 1.69, 13.41], [8.952, 0.126, 9.72], [5.52, 9.509, 10.259], [7.067, 4.021, 9.963], [9.262, 3.897, 6.729], [3.867, 6.323, 8.558], [2.688, 6.098, 11.934], [5.434, 0.229, 7.985], [4.122, 8.143, 6.17], [1.778, 8.454, 10.755], [6.134, 4.733, 8.858], [9.126, 5.378, 7.371], [7.634, 10.082, 6.328], [3.843, 5.244, 7.364], [1.744, 9.743, 18.917], [5.437, 7.349, 21.221], [5.436, 10.072, 21.027], [3.333, 1.918, 17.794], [8.937, 7.348, 21.219], [7.189, 4.862, 22.982], [7.118, 7.368, 17.705], [6.392, 3.285, 17.889], [8.939, 10.072, 21.028], [0.186, 2.422, 23.032], [8.937, 3.569, 22.609], [0.113, 1.863, 17.205], [7.219, 1.475, 17.395], [3.686, 4.863, 22.982], [8.935, 2.098, 21.219], [2.025, 2.367, 14.061], [3.686, 7.671, 23.034], [7.186, 2.421, 23.038], [8.969, 9.825, 19.004], [0.149, 0.748, 19.278], [6.964, 6.08, 19.351], [8.938, 8.818, 22.611], [0.187, 7.67, 23.034], [0.188, 10.113, 22.985], [7.152, 8.807, 19.185], [7.736, 4.525, 16.834], [3.793, 6.024, 19.35], [5.887, 5.638, 17.057], [5.111, 0.783, 17.455], [8.891, 8.465, 17.389], [0.084, 8.626, 19.294], [0.186, 4.863, 22.982], [1.937, 3.568, 22.609], [5.425, 4.821, 18.953], [3.847, 3.511, 18.83], [4.784, 5.636, 14.343], [7.187, 10.111, 22.985], [3.524, 0.699, 19.405], [1.829, 0.502, 17.177], [8.938, 4.822, 21.025], [2.592, 0.492, 14.333], [1.938, 10.071, 21.028], [5.437, 4.823, 21.026], [5.437, 2.098, 21.222], [3.639, 2.511, 15.862], [5.437, 3.569, 22.609], [7.186, 6.234, 21.509], [5.413, 8.367, 17.471], [10.346, 9.49, 15.03], [0.539, 5.937, 19.216], [1.937, 2.097, 21.22], [7.353, 7.692, 15.501], [3.687, 2.422, 23.035], [3.686, 0.982, 21.51], [8.511, 9.343, 15.583], [7.187, 7.67, 23.036], [1.936, 4.822, 21.026], [1.937, 8.818, 22.61], [3.623, 8.77, 15.572], [3.495, 8.745, 18.953], [0.186, 6.233, 21.508], [5.438, 8.819, 22.611], [0.185, 0.982, 21.509], [1.936, 7.349, 21.218], [3.687, 10.112, 22.986], [2.671, 5.646, 17.026], [2.56, 4.302, 14.172], [2.139, 4.83, 18.867], [6.991, 0.062, 15.942], [7.186, 0.983, 21.511], [3.686, 6.234, 21.508], [5.256, 9.765, 18.928], [0.574, 2.586, 15.403], [4.785, 0.353, 15.1], [6.197, 1.901, 14.312], [8.829, 5.986, 17.379], [1.563, 8.336, 17.215], [9.098, 0.405, 17.212], [7.259, 0.802, 19.239], [9.523, 4.072, 13.876], [1.467, 3.052, 18.097], [6.845, 6.257, 13.79], [1.767, 9.486, 15.379], [-0.013, 7.185, 17.819], [8.833, 2.887, 17.2], [3.911, 4.773, 12.689], [10.404, 6.525, 11.785], [3.774, 4.617, 15.683], [3.535, 7.616, 17.19], [10.144, 6.082, 14.334], [3.941, 8.279, 12.215], [7.852, 4.606, 14.92]]}, "notes_on_the_results": {"known_limit": "Where our DFT code holds a lanthanide's 4f shell in the core, it uses pslibrary's PAW files with an added f projector. That projector was set by agreement with VASP, so a repeat in VASP isn't wholly independent. "}, "run_times": ["melt and quench of 2 cells with the learned potential PET-MAD, 64 runs (164 atoms): 2,531 to 5,647 s each on 4 vCPUs (AMD EPYC, Intel Xeon).", "r²SCAN relaxation in our DFT code, 128 runs (164 atoms): 131 to 772 s each on 16 vCPUs (AMD EPYC, Intel Xeon).", "HSE06 single point in our DFT code, 4 runs (164 atoms): 539 to 1,003 s each on 16 vCPUs (AMD EPYC, Intel Xeon)."]}